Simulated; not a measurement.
{"formula": "Ni3AuSb8", "space_group": "R-3", "property": "relaxed structure and formation energy", "method": {"name": "r²SCAN", "program": "dft", "known_error": "On compounds other than oxides and halides in our tests, it missed measured formation enthalpies by 0.06 eV per atom and volumes by 1.6% on average. Its competing phases and elements may have used any of our builds. Put on one zero, their energies agreed within 0.13 meV per atom in nine of ten, but about one magnetic run in fifty ended in another state."}, "notes": ["A learned potential took the relaxation's first steps, and DFT finished it. No distortion of lower symmetry was looked for, except any that an order of spins or orbitals brings, so the crystal may be unstable against one.", "The values with spin–orbit coupling rest on a further run, with no atom moved. All the others leave it out.", "The hull is built from a list of measured and predicted phases of these elements, in the same method. Most of those were relaxed by a learned potential and then loosely by DFT, which in a few left the potential's cell as it was.", "In our tests the cohesive energies of 22 transition metals missed by 0.4 eV per atom on average, and a compound carries its elements' errors in proportion.", "The states at the Fermi level are averaged over about 0.1 eV.", "A label such as Sb1 counts that element's sites, in the structure's order.", "The formation energy is relative to ferromagnetic fcc Ni, fcc Au and rhombohedral Sb.", "Our list of phases has no other structure of this formula, so none was compared."], "structure": {"cell": {"a": 9.039, "c": 10.997}, "sites": [["Ni", "9d", 0.5, 0, 0.5], ["Au", "3b", 0, 0, 0.5], ["Sb", "6c", 0, 0, 0.1311], ["Sb", "18f", 0.0067, 0.2671, 0.6299]], "relaxed_in": "r²SCAN", "before_relaxation": {"source": "a calculated one, made by putting other elements into a structure from the Materials Project or the Crystallography Open Database and relaxing it with the learned potential PET-OMat", "space_group": "R-3", "cell": {"a": 9.099, "c": 11.037}, "sites": [["Ni", "9d", 0.5, 0, 0.5], ["Au", "3b", 0, 0, 0.5], ["Sb", "6c", 0, 0, 0.1321], ["Sb", "18f", 0.0074, 0.2697, 0.6301]]}}, "values": {"formation_energy_eV_per_atom": -0.14, "energy_above_hull_meV_per_atom": 19, "cohesive_energy_eV_per_atom": 3.29, "band_gap_eV": 0.0, "states_at_fermi_level_per_eV_per_atom": 0.32, "unenhanced_sommerfeld_coefficient_mJ_per_K2_per_mol_of_atoms": 0.76, "density_g_per_cm3": 8.62, "volume_Å3_per_atom": 21.61, "magnetic_order": "none", "formation_energy_with_spin_orbit_eV_per_atom": -0.143, "band_gap_with_spin_orbit_eV": 0.0, "states_at_fermi_level_with_spin_orbit_per_eV_per_atom": 0.33, "dimensions_of_bonding": 3, "is_polar": false, "nearest_neighbours_Å": {"Ni–Sb": 2.57, "Au–Sb": 2.78}, "neighbours": {"Ni": "6 Sb (4 at 2.57 and 2 at 2.64 Å) [octahedron, angles 84 to 96°]", "Au": "6 Sb at 2.78 Å [octahedron, angles 84 to 96°]", "Sb1": "3 Ni at 2.64 Å and 1 Sb at 2.88 Å", "Sb2": "2 Ni at 2.57 Å, 1 Au at 2.78 Å and 1 Sb at 2.84 Å"}, "lowest_mixture_of_other_formulas": [{"formula": "NiSb2", "space_group": "Pnnm", "share_of_atoms": 0.75, "formation_energy_eV_per_atom": -0.193, "structure_is_from": "the Materials Project"}, {"formula": "AuSb2", "space_group": "Pa-3", "share_of_atoms": 0.25, "formation_energy_eV_per_atom": -0.059, "structure_is_from": "the Materials Project"}], "energy_above_that_mixture_meV_per_atom": 19}, "notes_on_the_results": {"notes": ["The relaxed crystal is itself among the listed phases, one built by analogy with a form of Pd₃AuSb₈.", "No lower state came from starting with parallel or opposed spins."]}, "run_times": {"relaxation_and_ground_state": ["r²SCAN single point, 2 runs (12 atoms): 10 s (54 k-points, spin-polarised) and 10 s (128 k-points, light settings) on 4 vCPUs (AMD EPYC).", "r²SCAN single point, 7 runs: from 9 s (12 atoms, 128 k-points, spin-polarised, light settings) to 33 s (24 atoms, 4×4×4 k-mesh, spin-polarised, light settings) on 16 vCPUs, summing to 2.3 min.", "r²SCAN relaxation (12 atoms, 160 k-points, 6 steps): 18 s on 16 vCPUs (Intel Xeon).", "r²SCAN single point with band energies (12 atoms, 196 k-points, bands at 148 k-points): 20 s on 16 vCPUs (Intel Xeon).", "r²SCAN single point with density of states (12 atoms, 81 k-points, 648-point k-mesh for the density of states): 12 s on 16 vCPUs (Intel Xeon).", "r²SCAN+SOC single point with density of states (12 atoms, 81 k-points, 648-point k-mesh for the density of states): 47 s on 16 vCPUs (Intel Xeon).", "Together these used 64 vCPU-minutes."]}}